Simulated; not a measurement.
{"formula": "SrLaSn", "space_group": "P6_3/mmc", "property": "orbital make-up of the electronic states", "method": {"name": "r²SCAN, with Löwdin's projections of the states", "program": "our DFT code", "known_error": "In our tests on 61 crystals, our DFT code and VASP agreed within 0.05 eV on a centre and 1 point on a share nine times in ten, but another choice of orbitals often changes a share by 10 to 60% of itself, and typically moves a centre by 0.1 eV, or by 0.3 for an early metal's d and 0.7 for a metal's p."}, "notes": ["Our DFT code projects the states on free atoms' orbitals, made orthogonal by Löwdin's method, and our own script averages over energy, so counts and shares are approximate.", "A shell's centre is the mean energy of the middle 80% of its filled states, over all its element's atoms, and its marks are the means around their 10% and 90% points. Its count includes its share of the bonds, so a formally empty shell has one too.", "Energies are from the Fermi level, and states are counted down to −12 eV, or −17 for La 5d, Sn 5s and Sn 5p. A shell may have gaps between its marks, so its centre is a mean and needn't be a level. Weight in a distant band can pull a mark far out, and the centre too.", "Densities of states are of both spins, and are converged to about 5%, except beside narrow peaks and in dips. Those at the Fermi level are averaged over about 0.1 eV, so beside a steep edge they take in its tail.", "The rest of the states lies in shells that aren't named, such as most elements' outer s, or in no orbital, as between the atoms. Most metals' empty p shells aren't projected on, so their neighbours' counts and shares take in part of that weight.", "The empty d shell of Sr is projected on for the shares, and not for the counts.", "The d shells of Sr and La are wide enough to take in part of the neighbours' states, so their weight in the filled states and at the Fermi level can be too high.", "The f shell of La is empty in the free atom, so its count is mixed in from other states, and its weight in the filled states and at the Fermi level depends much on the projection.", "These states are calculated without spin–orbit coupling, which would split Sn 5p."], "structure": {"cell": {"a": 5.691, "c": 7.208}, "sites": [["Sr", "2a", 0, 0, 0], ["La", "2c", "1/3", "2/3", 0.25], ["Sn", "2d", "1/3", "2/3", 0.75]], "relaxed_in": "r²SCAN", "starting_structure": "a calculated one from the Open Quantum Materials Database"}, "values": {"filled_shells": {"La 5d": {"electrons_per_atom": 2.5, "centre_eV": -1.75, "lower_mark_eV": -5.1, "upper_mark_eV": -0.2}, "La 4f": {"electrons_per_atom": 0.1, "centre_eV": -1.34, "lower_mark_eV": -3.4, "upper_mark_eV": -0.1}, "Sn 5s": {"electrons_per_atom": 1.5, "centre_eV": -7.31, "lower_mark_eV": -7.6, "upper_mark_eV": -6.9}, "Sn 5p": {"electrons_per_atom": 3.4, "centre_eV": -2.07, "lower_mark_eV": -3.0, "upper_mark_eV": -1.4}}, "states_at_the_fermi_level_per_eV_per_atom": 0.77, "mean_states_per_eV_per_atom_in_ranges_from_the_fermi_level": {"−1.5 to 0 eV": 0.35, "−0.3 to 0 eV": 0.75, "0 to 0.3 eV": 0.92, "0 to 1.5 eV": 2.15}, "shares_at_the_fermi_level_percent": {"La 5d": 49, "Sr 4d": 29, "Sn 5p": 7, "La 4f": 5, "Sn 5s": 1, "the rest": 9}, "states_at_the_fermi_level_per_eV_per_atom_of_its_element": {"Sr 4d": 0.67, "La 5d": 1.13, "La 4f": 0.12, "Sn 5s": 0.021, "Sn 5p": 0.17}}, "ground_state": {"method": "r²SCAN", "program": "our DFT code", "energy_above_hull_meV_per_atom": 94, "magnetic_order": "none"}, "notes_on_the_results": {"notes": ["Within 1.5 eV of the Fermi level the density of states, per eV and atom and averaged over about 0.1 eV, is highest (9.60) at the upper end of that range. Within 1.5 eV of the Fermi level it is lowest (0.035) at −0.80 eV."]}, "run_times": {"this_property": ["Our DFT code, r²SCAN single point with density of states, 2 runs (6 atoms, 245 k-points, 1,521-point k-mesh for the density of states): 30 to 31 s each on 4 vCPUs (AMD EPYC).", "Of these, the runs added for the analysis of the shells (methods run: r²SCAN) used 2.1 vCPU-minutes.", "Of these, the runs added for the analysis of the Fermi level (methods run: r²SCAN) used 2.0 vCPU-minutes.", "A calculation may also rest on runs that weren't added for it."]}}